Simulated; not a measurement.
{"material": "amorphous La₀.₇B₀.₃O₁.₂₉N₀.₁₄ on GaN", "family": "amorphous insulators on GaN and silicon carbide", "design": {"channel": "GaN", "host": "La", "guest": "B", "share": 0.3, "nitrogen": 0.1}, "what": "one cell of amorphous La₀.₇B₀.₃O₁.₂₉N₀.₁₄", "formula": "La28B12N6O51", "method": "Quenched from the melt with the learned potential PET-MAD, which also gave the vibrations, and relaxed with its cell in r²SCAN (our DFT code). The gap with vibrations is from one snapshot, so its difference from the gap at rest is noisy. A gap is at Γ. It passes over one filled level for every 20 anions, and up to as many empty ones that are spread over fewer than ten atoms. The optical permittivity is from r²SCAN in VASP.", "check_against_measurements": {"summary": "Barriers for holes were compared with 18 photoemission values from three groups, mostly of simple oxides on GaN. A change of insulator within one group's values was 0.63 eV off, against 1.03 eV for predicting no change, but among the metal oxides alone it was hardly better than predicting no change. Barriers for electrons failed the same check (1.6 eV off, no better than no change), and oxynitrides, the interface's own dipole and the other properties are unchecked.", "properties": {"barrier for holes": {"bar": "missed, with an error in a change of 0.63 eV, where 0.5 was allowed and predicting no change gives 1.03", "least_change_taken_as_resolved": "0.65 eV"}}, "failed": {"barrier for electrons": "an error in a change of 1.63 eV, against a bar of 0.50 and 1.60 for predicting no change"}}, "known_limit": "Against 12 measured cases on GaN and SiC, ten of this method's conduction edges were within about 0.8 eV, as often high as low. MgO's was about 3 eV too low, and that of an oxide of Al and Ti 1.5 eV too high. So a change in the barrier for electrons between insulators was no better than predicting none.", "caveats": ["By our own rule, a cell is partly crystallised if its cations' strongest Bragg peak is over half a perfect crystal's. Glassy ones have 0.15 to 0.4 of it, and some lie between.", "The hybrid's gaps of these glasses can miss those of real films by about 2 eV either way. Silica's is 9.9 eV against a measured 8.9 (Afanas'ev and Stesmans, 2000), and MgO's barriers on GaN are 2.3 eV for holes and 0.1 for electrons, against a measured 1.2 and 2.8 (Supardan and colleagues, 2019)."], "quench_ps": 14.1, "partly_crystallised": false, "density_g_cm3": 5.543, "optical_permittivity_zz": 3.866, "gap_ev": {"r2scan": 3.462, "hse06": 4.353, "dielectric_dependent_pbe0": 5.157, "dielectric_dependent_pbe0_with_vibrations": 5.001}, "cations": {"B": {"anions_around": 2.917, "median_bond_angstrom": 1.389}, "La": {"anions_around": 6.964, "median_bond_angstrom": 2.526}}, "largest_force_left_ev_angstrom": 0.043, "structure_from_learned_potential": {"lattice_angstrom": [[11.366, 0.0, 0.0], [0.0, 11.366, 0.0], [0.0, 0.0, 11.366]], "sites_fractional": [["O", 0.856, 0.2158, 0.4886], ["B", 0.2065, 0.9681, 0.2933], ["O", 0.3413, 0.4687, 0.4673], ["La", 0.4599, 0.9466, 0.2842], ["La", 0.2981, 0.6682, 0.4047], ["O", 0.2306, 0.4945, 0.7549], ["O", 0.8017, 0.9931, 0.1263], ["La", 0.6687, 0.6808, 0.2817], ["O", 0.2442, 0.8539, 0.3025], ["O", 0.5947, 0.2967, 0.9954], ["O", 0.6727, 0.2782, 0.3064], ["O", 0.4019, 0.8886, 0.0793], ["N", 0.3184, 0.5667, 0.2037], ["O", 0.2798, 0.0801, 0.7719], ["B", 0.4768, 0.3313, 0.0121], ["La", 0.203, 0.2753, 0.7928], ["O", 0.6145, 0.5515, 0.6412], ["O", 0.8627, 0.8703, 0.9063], ["La", 0.5625, 0.2113, 0.7803], ["La", 0.4234, 0.3431, 0.3255], ["N", 0.4429, 0.4118, 0.1019], ["O", 0.1894, 0.9354, 0.6553], ["La", 0.8917, 0.7412, 0.0474], ["La", 0.8296, 0.8453, 0.7202], ["La", 0.1212, 0.1975, 0.226], ["O", 0.7337, 0.6978, 0.4823], ["O", 0.6902, 0.9084, 0.284], ["La", 0.6448, 0.111, 0.4732], ["O", 0.4839, 0.9664, 0.5019], ["O", 0.8617, 0.5392, 0.9958], ["O", 0.378, 0.6868, 0.6066], ["O", 0.5075, 0.6155, 0.1149], ["La", 0.2457, 0.5022, 0.9703], ["B", 0.213, 0.5002, 0.2273], ["O", 0.0921, 0.6253, 0.0485], ["La", 0.6634, 0.5152, 0.9997], ["La", 0.9426, 0.6782, 0.4882], ["O", 0.1414, 0.6442, 0.5324], ["O", 0.6097, 0.2677, 0.5802], ["La", 0.9746, 0.4731, 0.1505], ["La", 0.4142, 0.482, 0.6558], ["O", 0.386, 0.2704, 0.6714], ["N", 0.0633, 0.3827, 0.9233], ["O", 0.6065, 0.0573, 0.1644], ["O", 0.9512, 0.0188, 0.7424], ["La", 0.0122, 0.0619, 0.5691], ["La", 0.5151, 0.7808, 0.9507], ["O", 0.9682, 0.2679, 0.0849], ["N", 0.1423, 0.1797, 0.9898], ["O", 0.118, 0.0146, 0.3617], ["La", 0.9836, 0.0273, 0.9431], ["B", 0.6839, 0.3962, 0.2844], ["La", 0.1955, 0.7204, 0.7174], ["O", 0.4925, 0.7545, 0.3628], ["N", 0.5121, 0.0144, 0.861], ["La", 0.3248, 0.1247, 0.5413], ["O", 0.6265, 0.474, 0.3562], ["B", 0.8074, 0.2654, 0.8372], ["La", 0.1253, 0.4096, 0.4925], ["O", 0.7426, 0.6213, 0.796], ["B", 0.2162, 0.9778, 0.7659], ["O", 0.0375, 0.8981, 0.1095], ["La", 0.7471, 0.412, 0.5481], ["B", 0.6364, 0.5841, 0.7559], ["O", 0.5414, 0.5738, 0.8341], ["La", 0.9247, 0.9204, 0.2908], ["B", 0.06, 0.278, 0.9935], ["La", 0.7569, 0.2085, 0.1198], ["B", 0.4247, 0.5323, 0.1404], ["B", 0.9061, 0.2311, 0.3791], ["La", 0.2138, 0.789, 0.0824], ["O", 0.1348, 0.2289, 0.6059], ["O", 0.8163, 0.1773, 0.9078], ["O", 0.1879, 0.9212, 0.8712], ["O", 0.9179, 0.8899, 0.5038], ["B", 0.6969, 0.9809, 0.1861], ["O", 0.2402, 0.2626, 0.3818], ["O", 0.1827, 0.4007, 0.1635], ["La", 0.554, 0.7802, 0.5615], ["O", 0.6083, 0.8444, 0.7626], ["N", 0.7773, 0.3537, 0.77], ["O", 0.7516, 0.4333, 0.1898], ["O", 0.9735, 0.3285, 0.3499], ["B", 0.5872, 0.9676, 0.7724], ["O", 0.9823, 0.7038, 0.7176], ["O", 0.89, 0.7141, 0.2668], ["O", 0.1326, 0.5392, 0.31], ["O", 0.3969, 0.2859, 0.9299], ["La", 0.3456, 0.0647, 0.9789], ["O", 0.9366, 0.4843, 0.5787], ["O", 0.9004, 0.1399, 0.2981], ["La", 0.9365, 0.5125, 0.7978], ["O", 0.6921, 0.7208, 0.0653], ["O", 0.4626, 0.1579, 0.3837], ["O", 0.3106, 0.6941, 0.9233], ["O", 0.6505, 0.0357, 0.6891], ["O", 0.2657, 0.0408, 0.2145]]}, "structure_after_r2scan": {"lattice_angstrom": [[11.302, 0.245, -0.081], [0.245, 11.597, 0.165], [-0.081, 0.165, 11.251]], "sites_fractional": [["O", 0.8544, 0.2167, 0.49], ["B", 0.2038, 0.9625, 0.2923], ["O", 0.3447, 0.4633, 0.4667], ["La", 0.4599, 0.9472, 0.2905], ["La", 0.2981, 0.6638, 0.4004], ["O", 0.2278, 0.4898, 0.7494], ["O", 0.7949, 0.0025, 0.1239], ["La", 0.6676, 0.6836, 0.2811], ["O", 0.2412, 0.8492, 0.2981], ["O", 0.6005, 0.3038, 0.9928], ["O", 0.6616, 0.2844, 0.3016], ["O", 0.4, 0.8833, 0.0768], ["N", 0.317, 0.5648, 0.1999], ["O", 0.2701, 0.0765, 0.7756], ["B", 0.4805, 0.3345, 0.0111], ["La", 0.2025, 0.2736, 0.7943], ["O", 0.6143, 0.5458, 0.6371], ["O", 0.865, 0.8742, 0.9063], ["La", 0.57, 0.2072, 0.7893], ["La", 0.4262, 0.3387, 0.3263], ["N", 0.4445, 0.4158, 0.0965], ["O", 0.1922, 0.9325, 0.6588], ["La", 0.8903, 0.7422, 0.049], ["La", 0.8282, 0.8569, 0.7179], ["La", 0.123, 0.1959, 0.231], ["O", 0.7303, 0.7056, 0.4834], ["O", 0.6829, 0.909, 0.2742], ["La", 0.6518, 0.1124, 0.4818], ["O", 0.4846, 0.9617, 0.5037], ["O", 0.8623, 0.5454, 0.9949], ["O", 0.3759, 0.6779, 0.6048], ["O", 0.5092, 0.6122, 0.1179], ["La", 0.247, 0.499, 0.969], ["B", 0.2154, 0.4969, 0.226], ["O", 0.0913, 0.6243, 0.0423], ["La", 0.665, 0.5154, 0.9993], ["La", 0.9385, 0.6823, 0.4921], ["O", 0.14, 0.6518, 0.5255], ["O", 0.6158, 0.2681, 0.5879], ["La", 0.978, 0.4682, 0.146], ["La", 0.4169, 0.4752, 0.6573], ["O", 0.3869, 0.2648, 0.6753], ["N", 0.0661, 0.3837, 0.93], ["O", 0.5944, 0.0655, 0.1578], ["O", 0.9501, 0.0214, 0.7403], ["La", 0.0175, 0.0609, 0.5668], ["La", 0.5139, 0.7785, 0.948], ["O", 0.9655, 0.2671, 0.0838], ["N", 0.1415, 0.1765, 0.9925], ["O", 0.1134, 0.0094, 0.3589], ["La", 0.9827, 0.027, 0.9436], ["B", 0.6872, 0.3985, 0.2837], ["La", 0.197, 0.7189, 0.714], ["O", 0.4901, 0.755, 0.3633], ["N", 0.5116, 0.017, 0.859], ["La", 0.3307, 0.1224, 0.5488], ["O", 0.6431, 0.4786, 0.3597], ["B", 0.8111, 0.2754, 0.8415], ["La", 0.1273, 0.4076, 0.4926], ["O", 0.7398, 0.6258, 0.7869], ["B", 0.2137, 0.9744, 0.7706], ["O", 0.0347, 0.8945, 0.1106], ["La", 0.7539, 0.4076, 0.5531], ["B", 0.6366, 0.5821, 0.7509], ["O", 0.5425, 0.5725, 0.83], ["La", 0.9193, 0.922, 0.2894], ["B", 0.0592, 0.276, 0.9955], ["La", 0.7559, 0.2105, 0.1228], ["B", 0.4264, 0.5319, 0.1396], ["B", 0.9049, 0.2305, 0.38], ["La", 0.2143, 0.7834, 0.0762], ["O", 0.1311, 0.2292, 0.6071], ["O", 0.8108, 0.1817, 0.9062], ["O", 0.1852, 0.9193, 0.8771], ["O", 0.9057, 0.9046, 0.5032], ["B", 0.6873, 0.9881, 0.1795], ["O", 0.2436, 0.2574, 0.3857], ["O", 0.1914, 0.3961, 0.1679], ["La", 0.5511, 0.7722, 0.5651], ["O", 0.6042, 0.8485, 0.7595], ["N", 0.7864, 0.3687, 0.7767], ["O", 0.7569, 0.4292, 0.188], ["O", 0.9739, 0.3227, 0.351], ["B", 0.5852, 0.9684, 0.771], ["O", 0.9819, 0.7079, 0.7142], ["O", 0.8853, 0.7195, 0.2699], ["O", 0.1322, 0.5341, 0.3067], ["O", 0.4006, 0.2842, 0.934], ["La", 0.3479, 0.0626, 0.9838], ["O", 0.9407, 0.4875, 0.5756], ["O", 0.8962, 0.142, 0.3004], ["La", 0.9406, 0.5196, 0.7998], ["O", 0.6882, 0.7208, 0.0605], ["O", 0.4703, 0.1571, 0.3903], ["O", 0.3098, 0.6891, 0.9165], ["O", 0.6539, 0.0348, 0.6911], ["O", 0.2669, 0.0382, 0.2206]]}, "run_times": ["r²SCAN and HSE06 on the channel's crystal in our DFT code (4 atoms): 11 s on 16 vCPUs (Intel Xeon).", "melt, quench and vibrations of the glass with PET-MAD, 6 runs (97 atoms): 753 to 2,177 s each on 4 vCPUs (AMD EPYC, Intel Xeon).", "r²SCAN relaxation of the glass in our DFT code, 6 runs (97 atoms): 154 to 591 s each on 16 vCPUs (AMD EPYC, Intel Xeon).", "levels of the glass in our DFT code, once with HSE06 and twice with dielectric-dependent PBE0, 6 runs (97 atoms): 219 to 763 s each on 16 vCPUs (AMD EPYC, Intel Xeon).", "melt and quench of the insulator on the channel with PET-MAD, 10 runs (281 atoms): 943 to 2,924 s each on 16 vCPUs (AMD EPYC).", "r²SCAN relaxation of the stack in our DFT code, 10 runs (371 atoms): 449 to 1,200 s each on 16 vCPUs (AMD EPYC, Intel Xeon)."]}